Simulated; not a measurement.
{"formula": "C16H10CoN12", "space_group": "C2/m", "property": "lattice thermal conductivity", "of": {"temperature_K": 300}, "method": {"name": "harmonic phonons by finite displacements in r²SCAN+rVV10", "program": "Our DFT code for the forces and phonopy 4.13 for the interpolation, with our own scripts for the force constants and sums", "known_error": "In our tests of r²SCAN, 11 of 136 crystals with a measured structure had an imaginary mode, and in 7 crystals whose lowest mode was at 20i to 73i cm⁻¹, VASP's lay within 9 cm⁻¹ of it."}, "notes": ["Its magnetic state has less symmetry than its space group, as has any distortion that comes with it, which can split modes, and where it makes two kinds of one named point, the softer is listed.", "Wavevectors q are in the reciprocal axes of the conventional cell.", "The remaining notes are on the crystal's structure and ground state.", "Without a U, the gap in r²SCAN+rVV10 of a compound with moments on an open d shell can be several times too narrow.", "r²SCAN+rVV10 can choose the wrong magnetic order, or give one to a crystal that really has none."], "caution": "Some of these results are doubtful; see the notes after them.", "structure": {"cell": {"a": 16.987, "b": 7.157, "c": 7.893, "beta": 114.91}, "sites": [["Co", "2a", 0, 0, 0], ["C", "4i", 0.1243, 0, 0.5132], ["C", "4i", 0.1651, 0, 0.3919], ["C", "4i", 0.1774, 0, 0.7021], ["C", "4i", 0.256, 0, 0.4617], ["C", "4i", 0.2687, 0, 0.7702], ["C", "4i", 0.3102, 0, 0.6527], ["C", "8j", 0.0458, 0.345, 0.8012], ["N", "4i", 0.1326, 0, 0.2006], ["N", "4i", 0.1968, 0, 0.1513], ["N", "4i", 0.2708, 0, 0.3054], ["N", "4i", 0.4315, 0, 0.2531], ["N", "8j", 0.0274, 0.2027, 0.8461], ["H", "4i", 0.0543, 0, 0.4592], ["H", "4i", 0.1494, 0, 0.8025], ["H", "4i", 0.3068, 0, 0.92], ["H", "4i", 0.3285, 0, 0.2929], ["H", "4i", 0.3802, 0, 0.7055]], "relaxed_in": "r²SCAN+rVV10", "starting_structure": "a measured one from the Crystallography Open Database"}, "values": {"conductivity_W_per_m_K": null}, "ground_state": {"method": "r²SCAN+rVV10", "program": "our DFT code", "energy_above_hull_meV_per_atom": 283, "magnetic_order": "antiferromagnetic"}, "notes_on_the_results": {"notes": ["No conductivity was calculated, since the Boltzmann equation needs every phonon to be real.", "There are imaginary modes at 8 of the 8 wavevectors that were calculated. The lowest calculated mode is 157i cm⁻¹ at q = (1/2, 1/2, 0). It has 91% of its kinetic energy on N. N moves furthest. So the crystal would distort at 0 K, unless zero-point motion prevents it. Heat can make such a structure stable, which harmonic phonons can't show.", "The remaining notes are on the crystal's structure and ground state.", "Its volume ends 5% smaller than in the measured structure from which it began. The calculation leaves out thermal and zero-point expansion.", "The spins lie 7.2 Å or more apart and hardly couple, so they would be paramagnetic at all but the lowest temperatures."]}, "run_times": {"this_property": ["Our DFT code, r²SCAN+rVV10 single point, 541 runs (spin-polarised): from 45 s (78 atoms, 32 k-points) to 5.9 min (156 atoms, 16 k-points) on 16 vCPUs, summing to 24 h.", "Our DFT code, PBEsol+U single point, 2 runs (78 atoms, 18 k-points, spin-polarised): 14 to 19 s each on 16 vCPUs (AMD EPYC).", "Our DFT code, PBEsol+U search for the lowest filling of the orbitals (78 atoms, 4 k-points, spin-polarised, light settings): 53 s on 16 vCPUs (AMD EPYC).", "Our DFT code, PBEsol+U relaxation, 3 runs (78 atoms, spin-polarised): from 21 s (12 k-points, 2 steps) to 2.7 min (18 k-points, 14 steps) on 16 vCPUs (AMD EPYC), summing to 4.0 min.", "Our DFT code, PBEsol+U single point with band energies, 2 runs (78 atoms, 48 k-points, spin-polarised): 61 s (bands at 55 k-points) and 85 s (bands at 73 k-points) on 16 vCPUs (AMD EPYC).", "Our DFT code, PBEsol+U DFPT permittivity and Born charges with their ground state (78 atoms, 3×3×3 k-mesh, further k-points of its own for the field's response, spin-polarised): 14 min on 16 vCPUs (AMD EPYC).", "phonopy, phonon spectrum and thermal properties from given force constants (39 atoms): 31 s on 4 vCPUs (AMD EPYC).", "phonopy, phonon density of states from given force constants (39 atoms): 10 s on 4 vCPUs (AMD EPYC).", "Together these used 391 vCPU-hours."]}}